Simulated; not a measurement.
{"formula": "SrAg2Se2", "space_group": "P-3m1", "property": "band gap under pressure", "method": {"name": "r²SCAN+rVV10, from cells of slightly less and more volume with the shape and atoms relaxed, at 0 K", "program": "dft", "known_error": "In our tests of r²SCAN on nine mostly stiff crystals without moments, the gap's dE/d ln V was on average 1.0 eV from the measured one and its dE/dP 7 meV per GPa, though a soft crystal's error per GPa can be many times that."}, "notes": ["The remaining notes are on the crystal's structure and ground state.", "r²SCAN+rVV10 puts Cu's and Ag's filled d levels too high, so such a compound's gap is typically 0.6 to 1.1 eV too narrow, and can close."], "values": {"gap_slope_with_pressure_meV_per_GPa": 24.6, "gap_slope_with_log_volume_eV": -1.38, "least_direct_gap_slope_with_log_volume_eV": -1.38, "hydrostatic_bulk_modulus_GPa": 56.1}, "structure": {"cell": {"a": 4.41, "c": 7.231}, "sites": [["Ag", "2d", "1/3", "2/3", 0.3822], ["Sr", "1a", 0, 0, 0], ["Se", "2d", "1/3", "2/3", 0.76]], "relaxed_in": "r²SCAN+rVV10", "starting_structure": "a calculated one, made by putting other elements into a structure from the Materials Project or the Crystallography Open Database and relaxing it with the learned potential PET-OMat"}, "ground_state": {"method": "r²SCAN+rVV10", "program": "dft", "energy_above_hull_meV_per_atom": 12, "band_gap_eV": 0.98, "magnetic_order": "none"}, "notes_on_the_results": {"notes": ["With 2% less and more volume (steps of 0.02 in ln V), and the shape and atoms relaxed, the pressure changes by +1.17 and −1.07 GPa, which is a bulk modulus of 56.1 GPa. Each 1% of volume changes a by 0.32% and c by 0.36%.", "The r²SCAN+rVV10 gap changes by +28 meV when squeezed and by −28 meV when stretched, so dE/d ln V is −1.38 eV and dE/dP is 24.6 meV per GPa.", "The gap stays direct, so the least direct gap has nearly the same slope."]}, "run_times": {"this_property": ["r²SCAN+rVV10 relaxation in a fixed cell, 5 runs (5 atoms, 375 k-points): from 11 s (1 step) to 22 s (4 steps) on 4 vCPUs (AMD EPYC), summing to 78 s.", "r²SCAN+rVV10 single point with band energies, 3 runs (5 atoms, bands at 46 k-points): from 9 s (108 k-points) to 10 s (240 k-points) on 4 vCPUs (AMD EPYC), summing to 29 s.", "Together these used 7.1 vCPU-minutes."]}}